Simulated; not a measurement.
{"formula": "CaMg2Ag2Sn2", "space_group": "R-3m", "property": "orbital make-up of the electronic states", "method": {"name": "r²SCAN, with Löwdin's projections of the states", "program": "our DFT code", "known_error": "In our tests on 61 crystals, our DFT code and VASP agreed within 0.05 eV on a centre and 1 point on a share nine times in ten, but another choice of orbitals often changes a share by 10 to 60% of itself, and typically moves a centre by 0.1 eV, or by 0.3 for an early metal's d and 0.7 for a metal's p."}, "notes": ["Our DFT code projects the states on free atoms' orbitals, made orthogonal by Löwdin's method, and our own script averages over energy, so counts and shares are approximate.", "A shell's centre is the mean energy of the middle 80% of its filled states, over all its element's atoms, and its marks are the means around their 10% and 90% points. Its count includes its share of the bonds, so a formally empty shell has one too.", "Energies are from the Fermi level, and states are counted down to −12 eV, or −17 for Sn 5s and Sn 5p. A shell may have gaps between its marks, so its centre is a mean and needn't be a level. Weight in a distant band can pull a mark far out, and the centre too.", "Densities of states are of both spins, and are converged to about 5%, except beside narrow peaks and in dips. Those at the Fermi level are averaged over about 0.1 eV, so beside a steep edge they take in its tail.", "The rest of the states lies in shells that aren't named, such as most elements' outer s, or in no orbital, as between the atoms. Most metals' empty p shells aren't projected on, so their neighbours' counts and shares take in part of that weight.", "The empty d shell of Ca is projected on for the shares, and not for the counts.", "The d shell of Ca is wide enough to take in part of the neighbours' states, so its weight at the Fermi level can be too high.", "These states are calculated without spin–orbit coupling, which would split Sn 5p."], "structure": {"cell": {"a": 4.696, "c": 25.384}, "sites": [["Ca", "3a", 0, 0, 0], ["Mg", "6c", 0, 0, 0.1373], ["Ag", "6c", 0, 0, 0.4379], ["Sn", "6c", 0, 0, 0.2572]], "relaxed_in": "r²SCAN", "starting_structure": "a calculated one from the Alexandria database"}, "values": {"filled_shells": {"Ag 4d": {"electrons_per_atom": 9.8, "centre_eV": -5.38, "lower_mark_eV": -5.9, "upper_mark_eV": -4.5}, "Sn 5s": {"electrons_per_atom": 1.7, "centre_eV": -7.51, "lower_mark_eV": -8.9, "upper_mark_eV": -3.2}, "Sn 5p": {"electrons_per_atom": 4.0, "centre_eV": -2.34, "lower_mark_eV": -5.4, "upper_mark_eV": -0.7}}, "states_at_the_fermi_level_per_eV_per_atom": 0.22, "mean_states_per_eV_per_atom_in_ranges_from_the_fermi_level": {"−1.5 to 0 eV": 0.39, "−0.3 to 0 eV": 0.24, "0 to 0.3 eV": 0.2, "0 to 1.5 eV": 0.24}, "shares_at_the_fermi_level_percent": {"Sn 5p": 46, "Ca 3d": 19, "Ag 4d": 4, "Sn 5s": 1, "the rest": 29}, "states_at_the_fermi_level_per_eV_per_atom_of_its_element": {"Ca 3d": 0.29, "Ag 4d": 0.032, "Sn 5s": 0.009, "Sn 5p": 0.36}}, "ground_state": {"method": "r²SCAN", "program": "our DFT code", "energy_above_hull_meV_per_atom": 15, "magnetic_order": "none"}, "notes_on_the_results": {"notes": ["Within 1.5 eV of the Fermi level the density of states, per eV and atom and averaged over about 0.1 eV, is highest (0.70) at −1.25 eV. It stays above half of that from −2.53 to −0.88 eV, which reaches beyond those 1.5 eV. Within 1.5 eV of the Fermi level it is lowest (0.18) at +0.45 eV."]}, "run_times": {"this_property": ["Our DFT code, r²SCAN single point with density of states, 2 runs (7 atoms, 9×9×9 k-mesh, 16×16×16 k-mesh for the density of states): 17 to 24 s each on 16 vCPUs (AMD EPYC).", "Of these, the runs added for the analysis of the shells (methods run: r²SCAN) used 6.4 vCPU-minutes.", "Of these, the runs added for the analysis of the Fermi level (methods run: r²SCAN) used 4.5 vCPU-minutes.", "A calculation may also rest on runs that weren't added for it."]}}